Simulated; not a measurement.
{"formula": "LiF", "space_group": "Fm-3m", "property": "the elastic constants, and the bulk, shear and Young's moduli, in a hybrid", "method": {"name": "small strains in a hybrid, starting from the crystal as relaxed in PBE0", "program": "dft", "run_in": "PBE0", "as_run": ["The DFT code strained the relaxed crystal in PBE0. Its stresses are corrected for a coarse k-mesh by runs of r²SCAN."], "in_general": "The crystal is strained slightly along each independent direction, in the hybrid that relaxed it and its own magnetic order. Each cell's atoms are relaxed on a coarse k-mesh, and r²SCAN's change of stress on a fine one corrects for that, except in a magnetic or correlated insulator, or where a strain nearly closes r²SCAN's gap. The moduli are Hill's means at 0 K. The DFT code relaxes the crystal and each strained cell's atoms, and gives the stresses. Our own scripts combine them and fit the constants."}, "notes": ["The DFT code strained the relaxed crystal in PBE0. Its stresses are corrected for a coarse k-mesh by runs of r²SCAN."], "values": {"bulk_modulus_in_GPa": 74, "shear_modulus_in_GPa": 53, "Young's_modulus_in_GPa": 128}, "structure": {"cell": {"a": 4.009}, "sites": [["Li", "4a", 0, 0, 0], ["F", "4b", 0.5, 0.5, 0.5]], "relaxed_in": "PBE0", "starting_structure": "a measured one from the Crystallography Open Database"}, "notes_on_the_results": {"notes": ["Elastic constants in GPa (atoms relaxed under strains of about 1%): C₁₁ = 124, C₁₂ = 49.2, C₄₄ = 66.1.", "A polycrystal, by Hill's mean: bulk modulus 74.1 GPa, shear modulus 52.6 GPa, Young's modulus 128 GPa, Poisson's ratio 0.21.", "Held at the hybrid's lattice and not its own, and with its atoms relaxed, r²SCAN gives a bulk modulus of 73.1 GPa and a shear modulus of 55.2 GPa."]}, "run_times": {"this_calculation": ["r²SCAN relaxation in a fixed cell for the elastic constants, 3 runs (2 atoms, 10×10×10 k-mesh, 1 step): 1 to 2 s each on 4 vCPUs (AMD EPYC), summing to 5 s.", "PBE0 relaxation in a fixed cell for the elastic constants, 2 runs (2 atoms, 6×6×6 k-mesh, 1 step): 2 to 4 s each on 16 vCPUs (AMD EPYC).", "r²SCAN single point for the elastic constants, 4 runs (2 atoms): from 1 s (6×6×6 k-mesh) to 2 s (10×10×10 k-mesh) on 4 vCPUs (AMD EPYC), summing to 6 s.", "Together these used 2.3 vCPU-minutes."]}}